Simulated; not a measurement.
{"formula": "FrCaBiCl6", "space_group": "P312", "property": "spin–orbit splittings at the band edges", "method": {"name": "r²SCAN with spin–orbit coupling", "program": "dft", "known_error": "In our tests on 11 semiconductors with no atom heavier than tellurium, r²SCAN's split-off energies were typically 5% under the measured ones (in Carrier and Wei, arXiv:cond-mat/0403409), while its gaps are usually too narrow, and its spin splittings have had only one test against measurement (Sakano et al., arXiv:1205.3005)."}, "notes": ["The bands, and so the gap, were made self-consistent with spin–orbit coupling, with no atom moved.", "Coordinates of k are in the reciprocal axes of the conventional cell.", "The remaining notes are on the crystal's structure and ground state.", "Nearly all the compounds of Fr from which the hull is built are copies of like elements' compounds, so a missing competing phase is likelier than usual.", "Without spin–orbit coupling, the gap in r²SCAN+rVV10 of a compound of Pb, Bi or Po can be far wider than the real one, as it is in PbTe and Bi₂Te₃.", "With spin–orbit coupling a gap in r²SCAN+rVV10 is usually too narrow, so it needn't be nearer the real one than the gap without."], "structure": {"cell": {"a": 7.124, "c": 7.623}, "sites": [["Fr", "1a", 0, 0, 0], ["Ca", "1d", "1/3", "2/3", 0.5], ["Bi", "1f", "2/3", "1/3", 0.5], ["Cl", "6l", 0.3797, 0.0011, 0.7056]], "relaxed_in": "r²SCAN+rVV10", "starting_structure": "a guess, made by putting other elements into another crystal's structure, with its cell estimated from like compounds, by learned potentials and a fit to DFT's volumes"}, "values": {"r²SCAN_gap_without_the_coupling_eV": 4.56, "r²SCAN_gap_with_the_coupling_eV": 3.35, "valence_top_at": "near k = (0.67, −0.33, 0.38)", "conduction_bottom_at": "near k = (0.33, 0.33, 0.28)", "valence_spin_splitting_meV": 15, "conduction_spin_splitting_meV": 200}, "ground_state": {"method": "r²SCAN+rVV10", "program": "dft", "energy_above_hull_meV_per_atom": 41, "magnetic_order": "none"}, "notes_on_the_results": {"notes": ["Without the coupling, neither edge is a threefold level that lies clear of the other bands, so no split-off energy is given.", "Spins at the valence edge: the band's two branches lie 15 meV apart, with their spins along [0 0 1]. The edge is a valley away from the k-points at which time reversal makes them meet, so it has no linear coefficient. Of such points the band comes nearest to the edge at L, 47 meV lower, near which its branches part by 2αk, with α of 0.06 eV Å roughly along [0 1 3] and under 0.05 across it.", "Spins at the conduction edge: the band's two branches lie 199 meV apart, with their spins along [0 0 1]. The edge is a valley away from the k-points at which time reversal makes them meet, so it has no linear coefficient. Of such points the band comes nearest to the edge at A, 102 meV higher, near which its branches part by 2αk, with α of 0.17 eV Å across [0 0 1] and next to nothing along it."]}, "run_times": {"this_property": ["r²SCAN single point, 2 runs (9 atoms): 16 s (48 k-points) and 46 s (150 k-points) on 4 vCPUs (Intel Xeon).", "r²SCAN single point with band energies, 3 runs (9 atoms, 48 k-points): from 21 s (bands at 7 k-points) to 47 s (bands at 35 k-points) on 4 vCPUs (Intel Xeon), summing to 95 s.", "r²SCAN+SOC single point with band energies (9 atoms, 48 k-points, with a search for the band edges over many further k-points): 3.3 min on 16 vCPUs (Intel Xeon).", "Together these used 63 vCPU-minutes."]}}